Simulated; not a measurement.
{"material": "amorphous Zn₇₄Hf₁₅Sn₁₁ oxide", "nominal_atomic_percent": {"Hf": 6.64, "O": 55.75, "Sn": 4.87, "Zn": 32.74}, "how_its_cells_were_made": "The learned potential PET-MAD-S 1.6 cooled 6 melts of about 101 atoms (starting temperature 2300 to 2700 K) at 57 to 150 K/ps, with its pressure corrected to DFT's, to 45% of their starting temperature, and then to 300 K in a few ps. VASP, in r²SCAN+rVV10 without spin, then relaxed each glass's atoms and volume at 0 K. Springs kept the hot anions from pairing. So fast a quench leaves more disorder than a real glass has, and the composition may really crystallise or unmix.", "cells": 6, "density": {"method": "The volume that VASP's r²SCAN+rVV10 gave after the learned potential's quench.", "known_error": "It was 4% from the measured density (root mean square) in 45 oxide glasses and dense films.", "g_per_cm3": 6.6}, "thermal_conductivity": {"method": "Calculated by the harmonic theory of Allen and Feldman, in r²SCAN+rVV10 without spin, by our plane-wave PAW DFT code. That relaxed each cell's atoms again at its volume, to 0.003 eV/Å, and found its force constants by perturbation theory, at 500 eV and Γ. They were interpolated to 4×4×4 wavevectors, with the long-ranged forces of the Born charges. A mode's diffusivity sums its couplings to the others by the heat flux, and we gave that sum's delta function a Gaussian's standard deviation of 0.92 to 0.97 meV, which is four spacings of the lower half of the modes. The modes have Bose–Einstein statistics, and the structure is frozen at every temperature. Anharmonicity, the long free paths of sound waves, any electrons' heat and a film's interfaces are left out.", "known_error": "It usually reads low, and it failed its check on films. For about 55 bulk oxide glasses at room temperature, it gave a median 0.8 of the measured value, and 0.65 to 1.1 for eight in ten. About a quarter of those were measured as diffusivities, which we multiplied by our own heat capacities. For 19 oxide and nitride films the median was 0.8 too, but that range was 0.5 to 1.6, and it predicted the changes between one laboratory's films no better than assuming none. In–Zn and In–Ga–Zn oxides read 0.45 to 0.75, and no oxide of Hf or Zr could be checked. Other temperatures are nearly unchecked, and the cold values can be much lower still, as Si₃N₄'s was at 100 K.", "numerical_tests": "In tests on three to fourteen oxide cells each, other k-points, a higher cutoff or HSE06 moved the value at 300 K by under 2%. Twice the atoms moved Al₂O₃'s by 2%, and SiO₂'s by −1 ± 8%. VASP's force constants, with our own sum, agreed within 3% in two cells.", "cautions": ["Some of these results are doubtful; see the notes after them."], "at_300_k_w_per_m_k": 0.806, "its_standard_error_over_the_cells": 0.01, "by_cell_at_300_k_w_per_m_k": {"1": 0.789, "2": 0.829, "3": 0.82, "4": 0.782, "5": 0.784, "6": 0.835}, "thermal_diffusivity_at_300_k_mm2_per_s": 0.296, "by_temperature_w_per_m_k": {"100 K": 0.459, "150 K": 0.598, "200 K": 0.694, "250 K": 0.761, "300 K": 0.806, "400 K": 0.861, "500 K": 0.891, "600 K": 0.909}, "notes_on_the_results": {"cautions": ["In cells 2 and 4, the Bragg reflections are near or over our limit for a glass, so there may be some crystalline order.", "In cell 1, some interpolated modes away from Γ are imaginary, and are left out."]}}, "minimum_thermal_conductivity": {"method": "Cahill and Pohl's formula, for comparison, with the speeds of sound from Voigt's averages of VASP's r²SCAN+rVV10 elastic constants. For those a learned potential proposed how the ions follow a strain.", "known_error": "For about 75 oxides and nitrides, the value at 300 K was a median 1.0 times the measured one, and 0.7 to 1.6 for eight in ten. Such cells' Young's moduli average about a fifth under the measured ones, so the speeds are probably a tenth low.", "longitudinal_and_transverse_speeds_km_per_s": [5.04, 2.49], "at_300_k_w_per_m_k": 0.94, "at_high_temperature_w_per_m_k": 1.1}, "thermodynamics": {"method": "Our harmonic sums over the same r²SCAN+rVV10 modes of our DFT code, at constant volume.", "known_error": "They weren't checked against measurements. They leave out anharmonicity, expansion, the glass transition and the configurational entropy.", "heat_capacity_j_per_g_k": {"100 K": 0.192, "150 K": 0.274, "200 K": 0.336, "250 K": 0.381, "300 K": 0.413, "400 K": 0.453, "500 K": 0.474, "600 K": 0.487}, "vibrational_entropy_at_300_k_j_per_k_and_mole_of_atoms": 22.6, "zero_point_energy_mev_per_atom": 60.3}, "vibrations": {"method": "Our sums over the same harmonic r²SCAN+rVV10 modes and Allen–Feldman diffusivities of our DFT code, with the cells pooled. A participation ratio is 1 where all atoms share a mode's energy equally.", "known_error": "They weren't checked against measurements. In four cells of various glasses, VASP's wavenumbers agreed within about 5 cm⁻¹ (root mean square). So small a cell describes the lowest band poorly, and overstates a localised mode's participation ratio.", "columns": ["per cent of the modes", "their mean diffusivity in mm²/s", "per cent of the conductivity at 300 K", "their mean participation ratio at Γ", "per cent of the infrared intensity at Γ, by the Born charges of every cell"], "by_wavenumber_per_cm": {"0 to 50": [1.8, 0.866, 6.7, 0.2, 0.2], "50 to 100": [10.7, 0.408, 18.4, 0.29, 1.2], "100 to 150": [13.4, 0.361, 20.0, 0.33, 2.2], "150 to 200": [9.6, 0.344, 13.2, 0.37, 3.3], "200 to 250": [8.6, 0.268, 9.0, 0.38, 5.4], "250 to 300": [7.0, 0.182, 4.7, 0.34, 8.3], "300 to 350": [5.9, 0.188, 3.9, 0.28, 13.3], "350 to 400": [6.3, 0.231, 4.7, 0.26, 18.0], "400 to 450": [6.7, 0.244, 5.0, 0.27, 17.2], "450 to 500": [6.7, 0.241, 4.5, 0.26, 10.8], "500 to 550": [6.5, 0.235, 3.9, 0.25, 7.0], "550 to 600": [6.0, 0.218, 3.1, 0.24, 5.5], "600 to 650": [5.2, 0.185, 2.0, 0.18, 3.6], "650 to 700": [3.2, 0.123, 0.8, 0.12, 2.0], "700 to 750": [1.8, 0.057, 0.2, 0.06, 1.1], "750 to 800": [0.7, 0.028, 0.0, 0.03, 0.9], "800 to 850": [0.1, 0.022, 0.0, 0.01, 0.1]}}, "dielectric_response": {"method": "Perturbation theory in r²SCAN+rVV10 by our DFT code, on a shifted 2×2×2 mesh, with the ions' part from the harmonic modes at Γ. One soft mode can dominate that part in a cell, so these are medians over every cell.", "known_error": "These weren't themselves checked against measurements. In 356 oxide cells both constants were a median 2% above those of a method in VASP, whose static constant erred by about 25% against measured oxides. That one was 1.6 to 1.8 times too high for five of nine films with much La or Zr, and only 0.4 to 0.6 of the four highest measured constants, those of Nb₂O₅, SrTa₂O₆, LaLuO₃ and a bismuth borate.", "electronic_dielectric_constant": 4.24, "static_dielectric_constant": 15.4, "mean_born_charges_e": {"Hf": 4.85, "O": -2.18, "Sn": 4.0, "Zn": 2.14}}, "notes_on_the_results": {"remarks": ["1 of the 6 melts showed Bragg peaks at first, and ended amorphous only when cooled again, faster."]}, "run_times": ["r²SCAN+rVV10 relaxation, perturbation theory with a field and Allen–Feldman sums in our DFT code, 6 runs (99 to 102 atoms): 442 to 1,092 s each on 16 vCPUs (AMD EPYC)."]}